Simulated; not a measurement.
{"formula": "Ca3W3N5", "space_group": "P-1", "property": "plasma frequency and Fermi velocity", "method": {"name": "r²SCAN", "program": "The DFT code and BoltzTraP2 26.3.1", "known_error": "In our tests on 28 metals, its plasma frequencies missed the measured ones by 13% in the median and were mostly too high, most of all in the magnets Fe and FeSn, at 1.7 and 2.6 times the measured."}, "notes": ["BoltzTraP2 interpolated the bands from 969 irreducible k-points. The sums over the Fermi surface are at 300 K, without spin–orbit coupling. The plasma frequency is Drude's, unscreened. All electrons are taken to have one mean free path λ, which isn't calculated. Correlations that make electrons heavier are left out."], "structure": {"cell": {"a": 5.674, "b": 8.168, "c": 8.205, "alpha": 109.64, "beta": 102.81, "gamma": 103.75}, "sites": [["Ca", "2i", 0.1488, 0.3729, 0.3886], ["Ca", "2i", 0.1732, 0.1762, 0.7095], ["Ca", "2i", 0.2634, 0.9387, 0.1154], ["W", "2i", 0.243, 0.5582, 0.129], ["W", "2i", 0.3899, 0.8077, 0.4634], ["W", "2i", 0.4511, 0.6366, 0.8536], ["N", "2i", 0.1029, 0.6019, 0.898], ["N", "2i", 0.2495, 0.0067, 0.4331], ["N", "2i", 0.3113, 0.7201, 0.6383], ["N", "2i", 0.2852, 0.1468, 0.9911], ["N", "2i", 0.4631, 0.4137, 0.6521]], "relaxed_in": "r²SCAN", "starting_structure": "a calculated one from the Materials Project"}, "values": {"plasma_frequency_eV": 1.52, "rms_fermi_velocity_1e5_m_per_s": 2.55, "resistivity_times_mean_free_path_1e-16_ohm_m2": 58.1, "lowest_plasma_frequency_eV": 0.8, "highest_plasma_frequency_eV": 1.94, "resistivity_times_mean_free_path_along_best_axis_1e-16_ohm_m2": 38.6, "resistivity_times_mean_free_path_along_worst_axis_1e-16_ohm_m2": 178}, "ground_state": {"method": "r²SCAN", "program": "dft", "energy_above_hull_meV_per_atom": 321, "magnetic_order": "none"}, "notes_on_the_results": {"notes": ["The plasma frequency is 1.94 eV at 6° from a, 1.58 at 10° from c and 0.80 at 7° from the normal to the ac plane, with a root mean square of 1.52. On their own k-mesh, these sums have 0.20 states per eV and atom at the Fermi level.", "The resistivity times λ is 38.6 × 10⁻¹⁶ Ω m² at 17° from a, 49.8 at 5° from c and 178 at 3° from the normal to the ac plane, with a harmonic mean of 58.1."]}, "run_times": {"this_property": ["r²SCAN single point with band energies, 5 runs (22 atoms, 175 k-points): from 27 s (bands at 141 k-points) to 60 s (bands at 969 k-points) on 16 vCPUs (AMD EPYC), summing to 3.5 min.", "BoltzTraP2, band interpolation and Boltzmann transport, 3 runs (22 atoms, 4 bands): from 2 s (141 irreducible k-points) to 5 s (969 irreducible k-points) on 4 vCPUs (AMD EPYC), summing to 9 s.", "Together these used 57 vCPU-minutes."]}}